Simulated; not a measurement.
{"formula": "OsO3F2", "space_group": "P2_1/c", "property": "orbital make-up of the electronic states", "method": {"name": "r²SCAN+rVV10, with Löwdin's projections of the states", "program": "our DFT code", "known_error": "In our tests on 61 crystals, our DFT code and VASP agreed within 0.05 eV on a centre and 1 point on a share nine times in ten, but another choice of orbitals often changes a share by 10 to 60% of itself, and typically moves a centre by 0.1 eV, or by 0.3 for an early metal's d and 0.7 for a metal's p."}, "notes": ["Our DFT code projects the states on free atoms' orbitals, made orthogonal by Löwdin's method, and our own script averages over energy, so counts and shares are approximate.", "A shell's centre is the mean energy of the middle 80% of its filled states, over all its element's atoms, and its marks are the means around their 10% and 90% points. Its count includes its share of the bonds, so a formally empty shell has one too.", "What a shell has below the lowest energy that is counted, as in the 2s bands of N, O and F, is left out, so its count can be short.", "Energies are from the valence-band top, and states are counted down to −12 eV. A shell may have gaps between its marks, so its centre is a mean and needn't be a level. Weight in a distant band can pull a mark far out, and the centre too.", "The shares of the highest filled and the lowest empty state are means over any states that are degenerate with them. Those within 0.3 eV can differ, since a flatter band nearby can outweigh that state.", "The rest of the states lies in shells that aren't named, such as most elements' outer s, or in no orbital, as between the atoms. Most metals' empty p shells aren't projected on, so their neighbours' counts and shares take in part of that weight.", "These states are calculated without spin–orbit coupling, which would split Os 5d.", "The remaining notes are on the crystal's structure and ground state.", "The gap in r²SCAN+rVV10 is typically 20 to 30% too narrow, by our tests."], "structure": {"cell": {"a": 5.323, "b": 4.856, "c": 11.942, "beta": 98.97}, "sites": [["Os", "4e", 0.1982, 0.2219, 0.3664], ["O", "4e", 0.2453, 0.096, 0.9878], ["O", "4e", 0.3401, 0.581, 0.9044], ["O", "4e", 0.4033, 0.1305, 0.7903], ["F", "4e", 0.0481, 0.043, 0.2082], ["F", "4e", 0.1305, 0.6069, 0.1134]], "relaxed_in": "r²SCAN+rVV10", "starting_structure": "a calculated one from the Materials Project"}, "values": {"filled_shells": {"Os 5d": {"electrons_per_atom": 4.5, "centre_eV": -5.18, "lower_mark_eV": -5.9, "upper_mark_eV": -3.8}, "O 2p": {"electrons_per_atom": 4.4, "centre_eV": -2.09, "lower_mark_eV": -5.4, "upper_mark_eV": -0.2}, "F 2p": {"electrons_per_atom": 5.5, "centre_eV": -2.36, "lower_mark_eV": -5.5, "upper_mark_eV": -0.9}}, "shares_within_0.3_eV_of_the_valence_band_top_percent": {"O 2p": 87, "F 2p": 12, "the rest": 1}, "shares_within_0.3_eV_of_the_conduction_band_bottom_percent": {"O 2p": 45, "Os 5d": 45, "F 2p": 7, "the rest": 3}, "shares_of_the_highest_filled_state_percent": {"O 2p": 87, "F 2p": 12, "the rest": 1}, "shares_of_the_lowest_empty_state_percent": {"O 2p": 46, "Os 5d": 46, "F 2p": 5, "the rest": 3}}, "ground_state": {"method": "r²SCAN+rVV10", "program": "our DFT code", "energy_above_hull_meV_per_atom": 0, "magnetic_order": "none"}, "run_times": {"this_property": ["Our DFT code, r²SCAN+rVV10 single point with density of states (24 atoms, 75 k-points, 660-point k-mesh for the density of states): 43 s on 16 vCPUs (AMD EPYC)."]}}